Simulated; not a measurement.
{"formula": "ZnSb2F8", "space_group": "C2/m", "property": "Seebeck coefficient against doping and temperature", "of": {"carriers": "holes"}, "method": {"name": "Boltzmann equation at a constant relaxation time, on HSE06's bands with spin–orbit coupling, as our own script fitted them to its levels and r²SCAN's", "program": "The DFT code and BoltzTraP2 26.3.1", "known_error": "In our only tests with gaps over 1 eV in r²SCAN, on three oxides and TiCoSb, whose gaps reach 2.2 eV, it fell short of all 14 measured coefficients, typically by a third."}, "notes": ["BoltzTraP2 interpolated the bands from 395 k-points that symmetry leaves distinct, and misses further points near the edges by about 1 meV.", "Each mass is that of one parabolic band with as many holes and the same conductivity or Seebeck coefficient.", "The values without an axis are for grains of all orientations side by side. In so low a symmetry the axes are the conductivity's principal ones, which are found anew at each doping and temperature.", "While one sign of carrier conducts, the coefficient depends on how the relaxation time changes with energy, and not on its length. The second set of values has scattering in proportion to the density of states, which in doped crystals missed measurements by more, nearly always falling short, and sometimes had the wrong sign.", "Doping only moves the Fermi level in the static crystal's bands, which is crude at 10²¹ per cm³. Phonon drag and polarons are left out, and whether the crystal can be so doped or so heated isn't calculated.", "The remaining notes are on the crystal's structure and ground state.", "The gap of a halide in r²SCAN+rVV10 is typically 25 to 35% too narrow, by our tests."], "caution": "Some of these results are doubtful; see the notes after them.", "values": {"net_doping_per_cm3": [1e+18, 1e+19, 1e+20, 1e+21], "seebeck_coefficient_microvolt_per_K": {"300 K": [716, 518, 322, 136], "600 K": [780, 581, 383, 186], "900 K": [810, 611, 413, 214]}, "seebeck_coefficient_with_scattering_by_density_of_states_microvolt_per_K": {"300 K": [662, 464, 271, 111], "600 K": [758, 560, 363, 175], "900 K": [803, 605, 407, 213]}, "seebeck_coefficient_by_axis_microvolt_per_K": {"best conducting": {"300 K": [725, 527, 330, 144], "600 K": [782, 584, 386, 186], "900 K": [802, 604, 405, 203]}, "second": {"300 K": [705, 506, 310, 125], "600 K": [780, 582, 384, 192], "900 K": [841, 642, 445, 254]}, "third": {"300 K": [686, 487, 290, 100], "600 K": [759, 561, 363, 172], "900 K": [814, 616, 418, 226]}}, "conductivity_over_relaxation_time_1e18_per_ohm_m_s": {"300 K": [0.014, 0.14, 1.4, 12], "600 K": [0.011, 0.11, 1.1, 10], "900 K": [0.0093, 0.093, 0.92, 8.7]}, "conductivity_over_relaxation_time_by_axis_1e18_per_ohm_m_s": {"best conducting": {"300 K": [0.029, 0.29, 2.9, 27], "600 K": [0.025, 0.25, 2.4, 23], "900 K": [0.02, 0.2, 2.0, 19]}, "second": {"300 K": [0.0067, 0.067, 0.66, 5.6], "600 K": [0.005, 0.05, 0.5, 4.5], "900 K": [0.0045, 0.045, 0.45, 4.3]}, "third": {"300 K": [0.0054, 0.054, 0.52, 4.0], "600 K": [0.0034, 0.034, 0.34, 2.9], "900 K": [0.0028, 0.028, 0.27, 2.5]}}, "fermi_level_below_the_valence_band_top_eV": {"300 K": [-0.15, -0.09, -0.03, 0.05], "600 K": [-0.36, -0.24, -0.12, 0.01], "900 K": [-0.59, -0.41, -0.23, -0.03]}, "conductivity_mass_in_electron_masses": {"300 K": [2.1, 2.1, 2.1, 2.3], "600 K": [2.6, 2.6, 2.6, 2.8], "900 K": [3.0, 3.0, 3.1, 3.2]}, "seebeck_mass_in_electron_masses": {"300 K": [5.6, 5.6, 5.6, 5.3], "600 K": [4.6, 4.6, 4.6, 4.2], "900 K": [3.9, 3.9, 3.8, 3.6]}, "highest_power_factor_over_relaxation_time_1e10_W_per_m_K2_s": {"300 K": 24, "600 K": 35, "900 K": 40}, "doping_at_that_power_factor_per_cm3": {"300 K": 7e+20, "600 K": 1e+21, "900 K": 1e+21}, "seebeck_coefficient_at_that_power_factor_microvolt_per_K": {"300 K": 166, "600 K": 186, "900 K": 214}, "gap_of_these_bands_eV": 5.73}, "structure": {"cell": {"a": 9.212, "b": 6.92, "c": 5.092, "beta": 107.15}, "sites": [["Zn", "2a", 0, 0, 0], ["Sb", "4i", 0.337, 0, 0.688], ["F", "4i", 0.1293, 0, 0.7305], ["F", "4i", 0.3919, 0, 0.0964], ["F", "8j", 0.142, 0.1985, 0.229]], "relaxed_in": "r²SCAN+rVV10", "starting_structure": "a calculated one from the Alexandria database"}, "ground_state": {"method": "r²SCAN+rVV10", "program": "dft", "energy_above_hull_meV_per_atom": 24, "magnetic_order": "none"}, "notes_on_the_results": {"notes": ["The bands are r²SCAN's, corrected by a fit to HSE06's own levels at 44 k-points. Near the edges the fit misses a point that is left out of it by about 2 meV, on average.", "The bands have a gap of 5.73 eV, against a gap of 4.80 eV in r²SCAN with spin–orbit coupling.", "Within 0.3 eV of their top, the valence bands have maxima at a point near k = (0.25, 0.44, −0.26) (4 valleys) and at a point near k = (0, 0.56, 0.5) (2 valleys, 0.21 eV lower). Here k is in the reciprocal axes of the conventional cell. Valleys with a barrier of under 15 meV between them count as one.", "The highest power factor is sought among the dopings of 10¹⁷ to 10²¹ per cm³ that give the coefficient the carriers' own sign, and leave the Fermi level within 0.5 eV of the gap. At 600 and 900 K it is still rising at one of those limits."]}, "run_times": {"this_property": ["r²SCAN single point, 2 runs (11 atoms): 4 s (60 k-points) and 18 s (256 k-points) on 4 vCPUs (Intel Xeon).", "r²SCAN single point with band energies, 3 runs (11 atoms, 60 k-points): from 10 s (bands at 15 k-points) to 13 s (bands at 38 k-points) on 4 vCPUs (Intel Xeon), summing to 36 s.", "r²SCAN+SOC single point with band energies, 8 runs (11 atoms, 60 k-points): from 7 s (bands at 19 k-points) to 23 s (bands at 100 k-points) on 16 vCPUs (AMD EPYC), summing to 1.8 min.", "Gaussian-process model of a hybrid's correction to the bands, 3 runs: 1 to 2 s each on 4 vCPUs (AMD EPYC), summing to 4 s.", "HSE06+SOC single point with band energies, 2 runs (11 atoms, 30 k-points, light settings): 45 s (bands at 14 k-points) and 49 s (bands at 18 k-points) on 16 vCPUs (AMD EPYC).", "BoltzTraP2, band interpolation and Boltzmann transport (11 atoms, 5 bands, 395 irreducible k-points): 6 s on 4 vCPUs (AMD EPYC).", "BoltzTraP2, band interpolation and search for valleys (11 atoms, 5 bands, 395 irreducible k-points): 4 s on 4 vCPUs (AMD EPYC).", "Together these used 58 vCPU-minutes."]}}